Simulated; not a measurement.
{"formula": "RuRh8", "space_group": "I4/mmm", "property": "electric field gradients and quadrupole couplings", "method": {"name": "r²SCAN", "program": "dft", "known_error": "In our tests on 74 crystals, 83 quadrupole couplings of various elements lay typically 10% from the measured ones, and within 25% four times in five, though small ones can be far off."}, "notes": ["The gradients are for atoms at rest. Vzz is the tensor's principal value of largest size. A coupling is the size of eQVzz/h, for the isotope's tabulated quadrupole moment Q (Stone, IAEA, INDC(NDS)-0833, 2021). A site's number counts its element's sites in the structure's order."], "caution": "Some of these results are doubtful; see the notes after them.", "values": {"sites": {"Ru": {"Vzz_1e21_V_per_m2": -0.27, "asymmetry": 0.0, "Vzz_axis": "along c", "isotope": "101Ru", "quadrupole_coupling_size_MHz": 3.01, "highest_NQR_line_MHz": 0.902}, "Rh1": {"Vzz_1e21_V_per_m2": -0.44, "asymmetry": 0.64}, "Rh2": {"Vzz_1e21_V_per_m2": 0.26, "asymmetry": 0.91}}}, "structure": {"cell": {"a": 8.059, "c": 3.794}, "sites": [["Ru", "2a", 0, 0, 0], ["Rh", "8h", 0.336, 0.336, 0], ["Rh", "8i", 0.3314, 0, 0]], "relaxed_in": "r²SCAN", "starting_structure": "a calculated one from the Alexandria database"}, "ground_state": {"method": "r²SCAN", "program": "dft", "energy_above_hull_meV_per_atom": 0, "magnetic_order": "none"}, "notes_on_the_results": {"notes": ["By Löwdin's projections, Ru's d orbitals hold 7.13 electrons, and dxy + dx²−y² − (dxz + dyz)/2 − dz² is 0.00, with z along the axis of Vzz. These counts move charge from anions to cations, so they compare only between sites with like neighbours, and to about 0.03 electron. A positive imbalance makes Vzz more positive, but uneven p orbitals, which aren't counted, often outweigh it.", "At Rh1 and Rh2, a coarser mesh of k-points may change the gradient by up to a quarter, or by 0.04 × 10²¹ V/m² where it is small.", "Where the asymmetry is near 1, Vzz's sign and axis say little."]}, "run_times": {"this_property": ["r²SCAN single point with electric field gradients (9 atoms, 3,000 k-points): 35 s on 16 vCPUs (Intel Xeon).", "r²SCAN single point with electric field gradients (9 atoms, 1,536 k-points): 20 s on 4 vCPUs (AMD EPYC).", "r²SCAN single point (9 atoms, 648 k-points): 17 s on 4 vCPUs (AMD EPYC).", "Together these used 12 vCPU-minutes."]}}